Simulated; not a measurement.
{"formula": "Sr2Mg3ZnSn4", "space_group": "P-4m2", "property": "Bader charges", "method": {"name": "r²SCAN, with Bader's analysis of the density", "program": "our DFT code", "known_error": "In our tests on over 100 crystals, our DFT code's and VASP's mean charges of an element differed by 0.01 e in the median, and by about 0.3 e at most, in perchlorates, where our DFT code's match a calculation with all the electrons."}, "notes": ["Sites are numbered by element in the order of the structure's list, and are given only where an element's atoms differ by 0.05 e or more.", "A Bader charge is not an oxidation state: in a salt it's usually smaller, and in an alloy it also counts how the atoms share the space.", "Our own script averages the atoms' charges, and gives any maximum of the density on a bond between two like atoms of a non-metal or metalloid to those atoms.", "Electrons between the atoms, as in an electride, count as an atom's unless the density has a maximum there.", "The values leave out spin–orbit coupling."], "structure": {"cell": {"a": 4.738, "c": 12.039}, "sites": [["Sr", "2g", 0, 0.5, 0.2428], ["Mg", "1a", 0, 0, 0], ["Mg", "2g", 0, 0.5, 0.639], ["Zn", "1b", 0.5, 0.5, 0], ["Sn", "1c", 0.5, 0.5, 0.5], ["Sn", "1d", 0, 0, 0.5], ["Sn", "2g", 0, 0.5, 0.8674]], "relaxed_in": "r²SCAN", "starting_structure": "a calculated one from the Alexandria database"}, "values": {"mean_charges_e": {"Sr": 1.39, "Mg": 1.45, "Zn": -0.05, "Sn": -1.77}, "charges_of_unlike_sites_e": {"Mg1": 1.5, "Mg2": 1.43, "Sn1": -1.49, "Sn2": -1.48, "Sn3": -2.06}, "mean_basin_volumes_Å3": {"Sr": 22.2, "Mg": 8.0, "Zn": 21.6, "Sn": 45.1}}, "ground_state": {"method": "r²SCAN", "program": "our DFT code", "energy_above_hull_meV_per_atom": 56, "magnetic_order": "none"}, "run_times": {"this_property": ["Our DFT code, r²SCAN single point with Bader charges (10 atoms, 324 k-points): 27 s on 4 vCPUs (AMD EPYC)."]}}